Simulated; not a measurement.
{"series": "Capture at the levels of V_C in diamond", "what_changes": "the charge", "about": "These values are gathered from the members' own records, and the series may have further members that aren't given here. A pair of members is compared in the methods that have both. The methods disagree on it if two put it in opposite orders, each by more than any stated margin, and it's otherwise too close to tell if one is within that margin. Signs are counted likewise. A percentage is null where the mean size is within the margin. Agreement between methods doesn't show that they're right.", "quantities": [{"quantity": "the level above the valence band, in eV", "methods_and_checks": ["DFT, in supercells of 120 to 224 sites, with the screened hybrid HSE06, r²SCAN with 1/ε∞ of exact exchange (DD-r²SCAN), the middle-range hybrid HISS and plain r²SCAN. Each has its own band edges and its own curves, along the line between the two charges' minima. A small v is a vacancy. HSE06's levels passed their lab check, missing 55 measured ones, mostly in Si, Ge and GaN, by 0.13 eV on average (10% of the gap), while HISS's and r²SCAN's failed it. HSE06's differences within a host missed by 0.14 eV, nearly their own mean size, its only three in oxides were about 0.4 eV too shallow, and no gate oxide or silicon nitride was checked."], "members": [{"member": "(+1/0)", "note": "Its own record has further notes.", "HSE06": 1.32, "DD-r²SCAN": 1.39, "HISS": 1.43, "r²SCAN": 0.99}, {"member": "(0/-1)", "HSE06": 3.0, "DD-r²SCAN": 3.05, "HISS": 3.3, "r²SCAN": 2.51}], "agreement": {"margin": 0.03, "all methods": {"on_each_member's_sign": {"agree": 2, "disagree": 0}, "on_each_pair's_order": {"agree": 1, "disagree": 0}}, "DD-r²SCAN against HSE06": {"on_each_member's_sign": {"agree": 2, "disagree": 0}, "on_each_pair's_order": {"agree": 1, "disagree": 0}, "mean_difference": 0.06, "mean_absolute_difference_as_percent_of_the_mean_size": 2.8, "mean_absolute_difference_in_changes_between_members_as_percent_of_their_mean_size": 1.2}, "HISS against HSE06": {"on_each_member's_sign": {"agree": 2, "disagree": 0}, "on_each_pair's_order": {"agree": 1, "disagree": 0}, "mean_difference": 0.205, "mean_absolute_difference_as_percent_of_the_mean_size": 9.5, "mean_absolute_difference_in_changes_between_members_as_percent_of_their_mean_size": 11.3}, "r²SCAN against HSE06": {"on_each_member's_sign": {"agree": 2, "disagree": 0}, "on_each_pair's_order": {"agree": 1, "disagree": 0}, "mean_difference": -0.41, "mean_absolute_difference_as_percent_of_the_mean_size": 19.0, "mean_absolute_difference_in_changes_between_members_as_percent_of_their_mean_size": 9.5}}}, {"quantity": "the mean of the two charges' relaxation energies, in eV", "methods_and_checks": ["DFT, in supercells of 120 to 224 sites, with the screened hybrid HSE06, r²SCAN with 1/ε∞ of exact exchange (DD-r²SCAN), the middle-range hybrid HISS and plain r²SCAN. Each has its own band edges and its own curves, along the line between the two charges' minima. A small v is a vacancy. These missed their lab check: 20 in HSE06, mostly in GaN, were too large by 0.17 eV on average (53% of their mean), as an offset and not a factor, though changes within a host were good to 28%."], "members": [{"member": "(+1/0)", "note": "Its own record has further notes.", "HSE06": 0.56, "DD-r²SCAN": 0.55, "HISS": 0.56, "r²SCAN": 0.54}, {"member": "(0/-1)", "HSE06": 0.05, "DD-r²SCAN": 0.05, "HISS": 0.06, "r²SCAN": 0.04}], "agreement": {"margin": 0.03, "all methods": {"on_each_member's_sign": {"agree": 2, "disagree": 0}, "on_each_pair's_order": {"agree": 1, "disagree": 0}}, "DD-r²SCAN against HSE06": {"on_each_member's_sign": {"agree": 2, "disagree": 0}, "on_each_pair's_order": {"agree": 1, "disagree": 0}, "mean_difference": -0.005, "mean_absolute_difference_as_percent_of_the_mean_size": 1.6, "mean_absolute_difference_in_changes_between_members_as_percent_of_their_mean_size": 2.0}, "HISS against HSE06": {"on_each_member's_sign": {"agree": 2, "disagree": 0}, "on_each_pair's_order": {"agree": 1, "disagree": 0}, "mean_difference": 0.005, "mean_absolute_difference_as_percent_of_the_mean_size": 1.6, "mean_absolute_difference_in_changes_between_members_as_percent_of_their_mean_size": 2.0}, "r²SCAN against HSE06": {"on_each_member's_sign": {"agree": 2, "disagree": 0}, "on_each_pair's_order": {"agree": 1, "disagree": 0}, "mean_difference": -0.015, "mean_absolute_difference_as_percent_of_the_mean_size": 4.9, "mean_absolute_difference_in_changes_between_members_as_percent_of_their_mean_size": 2.0}}}]}